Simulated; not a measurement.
{"formula": "Cu2SiS3", "space_group": "Cc", "property": "Bader charges", "method": {"name": "r²SCAN, with Bader's analysis of the density", "program": "our DFT code", "known_error": "In our tests on over 100 crystals, our DFT code's and VASP's mean charges of an element differed by 0.01 e in the median, and by about 0.3 e at most, in perchlorates, where our DFT code's match a calculation with all the electrons."}, "notes": ["Sites are numbered by element in the order of the structure's list, and are given only where an element's atoms differ by 0.05 e or more.", "A Bader charge is not an oxidation state: in a salt it's usually smaller, and in an alloy it also counts how the atoms share the space.", "Our own script averages the atoms' charges, and gives any maximum of the density on a bond between two like atoms of a non-metal or metalloid to those atoms.", "The remaining notes are on the crystal's structure and ground state.", "A crystal with this formula and space group has been made, but this one began from another, predicted structure, and needn't have the same arrangement of atoms.", "r²SCAN puts Cu's and Ag's filled d levels too high, so such a compound's gap is typically 0.6 to 1.1 eV too narrow, and can close."], "caution": "The crystal's structure or ground state is in some doubt; see the notes after the results.", "values": {"mean_charges_e": {"Cu": 0.55, "Si": 2.54, "S": -1.21}, "charges_of_unlike_sites_e": {"S1": -1.19, "S2": -1.18, "S3": -1.25}, "mean_basin_volumes_Å3": {"Cu": 13.3, "Si": 6.7, "S": 23.8}}, "structure": {"cell": {"a": 10.975, "b": 6.319, "c": 7.01, "beta": 120.54}, "sites": [["Cu", "4a", 0, 0.0807, 0], ["Cu", "4a", 0.1671, 0.4139, 0.5263], ["Si", "4a", 0.3163, 0.0831, 0.9914], ["S", "4a", 0.1274, 0.0865, 0.3744], ["S", "4a", 0.2924, 0.4044, 0.9005], ["S", "4a", 0.4456, 0.0746, 0.3682]], "relaxed_in": "r²SCAN", "starting_structure": "a calculated one from the Alexandria database"}, "ground_state": {"method": "r²SCAN", "program": "our DFT code", "energy_above_hull_meV_per_atom": 22, "magnetic_order": "none"}, "notes_on_the_results": {"notes": ["The remaining notes are on the crystal's structure and ground state.", "Another structure of this formula, one from the Materials Project in space group Cc too but with its atoms arranged differently, lies 16 meV per atom below the crystal."]}, "run_times": {"this_property": ["Our DFT code, r²SCAN single point with Bader charges (12 atoms, 200 k-points): 33 s on 4 vCPUs (AMD EPYC)."]}}